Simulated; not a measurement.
{"formula": "K2NaBiF6", "space_group": "P2_1/c", "property": "refractive index and optical absorption", "method": {"name": "r²SCAN with spin–orbit coupling, by independent particles, with the shift that would give HSE06's gap without the coupling, and without excitons, local fields or phonons", "program": "dft", "known_error": "In our tests it missed 15 measured gaps of compounds of Tl, Pb or Bi by 0.4 eV on average, mostly too low, and eight refractive indices were 4% too high."}, "notes": ["Each transition is smeared by 0.1 eV, which limits how well an onset is placed.", "The remaining notes are on the crystal's structure and ground state.", "Without spin–orbit coupling, the gap in r²SCAN of a compound of Pb, Bi or Po can be far wider than the real one, as it is in PbTe and Bi₂Te₃.", "With spin–orbit coupling a gap in r²SCAN is usually too narrow, so it needn't be nearer the real one than the gap without."], "values": {"refractive_index_at_long_wavelengths": 1.54, "electronic_permittivity": 2.37, "refractive_index_at_589_nm": 1.56, "birefringence_at_long_wavelengths": 0.006, "birefringence_at_589_nm": 0.006, "abbe_number": 36, "onset_of_direct_absorption_at_1_per_μm_eV": 5.54, "onset_above_band_gap_eV": 0.04, "onset_of_direct_absorption_at_10_per_μm_eV": 5.54, "direct_absorption_at_589_nm_per_μm": 0, "efficiency_of_an_ideal_solar_cell_0.5_μm_thick_by_direct_absorption_percent": 0.0}, "structure": {"cell": {"a": 6.162, "b": 6.329, "c": 10.635, "beta": 124.59}, "sites": [["K", "4e", 0.2325, 0.0501, 0.7478], ["Na", "2a", 0, 0, 0], ["Bi", "2d", 0.5, 0, 0.5], ["F", "4e", 0.159, 0.2041, 0.4522], ["F", "4e", 0.2449, 0.7111, 0.4474], ["F", "4e", 0.3461, 0.0354, 0.251]], "relaxed_in": "r²SCAN", "starting_structure": "a calculated one from the Alexandria database"}, "ground_state": {"method": "r²SCAN", "program": "dft", "energy_above_hull_meV_per_atom": 26, "magnetic_order": "none"}, "notes_on_the_results": {"notes": ["Every transition is moved up by 0.91 eV, which without the coupling would make the least direct gap 6.48 eV, as in HSE06. The coupling narrows r²SCAN's least direct gap by 0.94 eV, to 4.63 eV, which the shift makes 5.54 eV. It narrows r²SCAN's band gap by 0.94 eV, and the same change turns the 6.44 eV in HSE06 into 5.50 eV.", "Up to 13 eV, the mean ε₂, smoothed by 0.1 eV, has peaks of 3.9 at 5.7 eV, 3.9 at 7.8 eV and 2.4 at 9.8 eV.", "Without the coupling, by the same functional and shift, absorption would reach 1 per μm at 6.48 eV, which is 0.04 eV above its band gap of 6.44 eV; the index at 589 nm would be 1.54; the Abbe number would be 45.0; a film's efficiency would be 0.0%."]}, "run_times": {"this_property": ["r²SCAN single point (20 atoms, 36 k-points): 25 s on 4 vCPUs (Intel Xeon).", "HSE06 single point with band energies, 2 runs (20 atoms, 18 k-points): 19 s (bands at 1 k-point) and 23 s (bands at 6 k-points) on 16 vCPUs (Intel Xeon).", "r²SCAN+SOC single point with band energies (20 atoms, 36 k-points, with a search for the band edges over many further k-points): 25 s on 16 vCPUs (Intel Xeon).", "r²SCAN+SOC single point with independent-particle optics (20 atoms, 96 k-points, 768-point k-mesh for the optics, 316 bands): 16 min on 16 vCPUs (Intel Xeon).", "r²SCAN single point with independent-particle optics (20 atoms, 96 k-points, 768-point k-mesh for the optics, 158 bands): 32 s on 16 vCPUs (AMD EPYC).", "r²SCAN single point with independent-particle optics (20 atoms, 60 k-points, 158 bands, k·p interpolation between the k-points): 96 s on 4 vCPUs (Intel Xeon).", "Together these used 4.7 vCPU-hours."]}}